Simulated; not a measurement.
{"formula": "ZrNi4Ir", "space_group": "F-43m", "property": "magnetic moments under pressure", "method": {"name": "r²SCAN, from cells of slightly less and more volume with the shape and atoms relaxed, at 0 K", "program": "dft", "known_error": "In our tests of r²SCAN on three strongly magnetic metals, the net moment's fall with pressure was within 12% of the measured one in two of them, but three times too small in YFe₂, and in 29 crystals whose d ln m/d ln V was 1 or more, another meta-GGA found no magnetic order in half, and typically differed by a factor of two in the rest."}, "notes": ["The values leave out spin–orbit coupling."], "caution": "The crystal's structure or ground state is in some doubt; see the notes after the results.", "structure": {"cell": {"a": 6.707}, "sites": [["Zr", "4a", 0, 0, 0], ["Ni", "16e", 0.6233, 0.6233, 0.6233], ["Ir", "4c", 0.25, 0.25, 0.25]], "relaxed_in": "r²SCAN", "starting_structure": "a calculated one, made by putting other elements into a structure from the Materials Project or the Crystallography Open Database and relaxing it with the learned potential PET-OMat"}, "values": {"log_moment_slope_with_log_volume": 1.8, "hydrostatic_bulk_modulus_GPa": 226}, "ground_state": {"method": "r²SCAN", "program": "dft", "energy_above_hull_meV_per_atom": 0, "magnetic_order": "ferromagnetic"}, "notes_on_the_results": {"notes": ["With 2% less and more volume (steps of 0.02 in ln V), and the shape and atoms relaxed, in the same magnetic order, the pressure changes by +4.74 and −4.32 GPa, which is a bulk modulus of 226 GPa.", "The integral of the spin density's size, which is 0.44 μB per atom, changes by −3.54% when squeezed and by +3.65% when stretched, so d ln m/d ln V is 1.80. The net moment changes by −0.043 and +0.044 μB per formula unit.", "The remaining notes are on the crystal's structure and ground state.", "DFT often gives a metal weak moments that the real one lacks, so this one's may not be real."]}, "run_times": {"this_property": ["r²SCAN relaxation in a fixed cell, 3 runs (6 atoms, 11×11×11 k-mesh, spin-polarised): from 13 s to 14 s (both of those: 3 steps) on 16 vCPUs (AMD EPYC), summing to 41 s."]}}